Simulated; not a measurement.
{"reaction": "[Sr(OtBu)2]2 → 2 Sr(OtBu)2", "what": "Splitting the dimer of bis(tert-butoxo)strontium, in the gas", "ligands": {"OtBu": "tert-butoxo"}, "about": "Each species is calculated as one uncharged molecule in vacuum, in its lowest form found, whatever its form in a real solid, liquid or vapour. Molecules are chosen to fill series, and some have never been made.", "series": ["Splitting the dimer of M(OtBu)2, in the gas", "Splitting the dimer of SrZ2, in the gas"], "method": {"program": "The DFT code, in Gaussian basis sets, with all electrons and scalar relativity (X2C).", "structures": "Shapes, conformers and spins were searched with the learned potential OrbMol-v2. The lowest few of each spin were then relaxed in PBE0-D3(BJ), which also gave the harmonic vibrations. That used x2c-TZVPPall on C and H, and the energies' basis on other atoms.", "energies": "Single points on those structures, each with a search for lower electronic states, in x2c-TZVPPall (quadruple zeta from K on) with added diffuse functions, and with no counterpoise correction. Open shells are unrestricted, and so is a singlet where that lowers it. Each species has the spin that is lowest in ωB97M-V, which is the main method. ωB97M(2) is a double hybrid.", "thermal_terms": "An ideal gas at 1 bar, of rigid rotors with PBE0-D3(BJ)'s unscaled harmonic vibrations. The entropy of modes under about 100 cm⁻¹ is damped by Grimme's formula. Only one conformer counts, so entropies and free energies of floppy molecules are rough. All the methods share these terms, and the spin–orbit shift.", "charges_and_bond_orders": "Intrinsic charges and spin populations come from the DFT code's own form of intrinsic atomic orbitals, and bond orders are Wiberg–Mayer indices in similar orbitals.", "spin_orbit_coupling": "Its shift is that of self-consistent two-component PBE0, in a triple-zeta basis with spin–orbit core potentials on heavy atoms. A light degenerate radical has its first-order lowering instead, and a free F, Cl or Br atom has its hydride's shift plus that lowering (an atom's from the DFT code's built-in PBE atom)."}, "check_against_measurements": "This reaction counts as unchecked, as the check had too few cases like it. On 20 measured enthalpies of splitting dimers (halides of Li, Na, K, Al, Ga, In, Sn and Fe, and Al2Me6), ωB97M-V is off by a mean of 5 kJ/mol (3.1%), and passes the marks that were set beforehand.", "check_of_the_search": "Of 139 random reactions that were searched again, with 2.5 times the effort and other random starts, 0 of 263 species and 2 of 32 saddles came out over 4 kJ/mol lower. The largest fall in a barrier was 41 kJ/mol (13%). The reaction enthalpies moved by a mean of 0.1 kJ/mol (0.04%). That leaves out 1 whose repeat hadn't ended.", "products_less_reactants": {"enthalpy_at_298_K_kJ_per_mol": {"ωB97M-V": 265.1, "PBE0-D3(BJ)": 256.4, "r²SCAN-D4": 258.3, "ωB97M(2)": 265.5}, "agreement": "The 4 values agree on its sign. They span 9 kJ/mol, or 3% of ωB97M-V's.", "its_parts_kJ_per_mol": {"ωB97M-V electronic energy": 268.7, "spin–orbit shift": 0.0, "PBE0-D3(BJ) zero-point energy": -3.1, "heating to 298 K": -0.5}, "PBE0-D3(BJ)_entropy_at_298_K_J_per_mol_K": 243, "ωB97M-V_Gibbs_energy_at_1_bar_kJ_per_mol": {"298 K": 193, "500 K": 142, "700 K": 91}, "D3(BJ)_dispersion's_part_of_PBE0's_value_kJ_per_mol": 48.8}, "ceilings_on_the_rate": {"method": "A rough ceiling, as no path was searched: the equilibrium constant, times the rate at which the two products would rejoin if every collision of hard spheres 5 Å across did so, and at most kT/h. A barrier to rejoining, a change of spin or the need to line up makes the real rate lower, perhaps by powers of ten. It's the forward rate alone, in the high-pressure limit, so a small molecule at a reactor's pressure can be far slower, and a surface far faster. The rates aren't checked against measurements, and an error of 10 kJ/mol changes one 8-fold at 300 °C. The methods share their entropies, whose error can be tenfold too, and isn't in the spread.", "200 °C": {"log10_of_the_rate_per_s": {"ωB97M-V": -7.1, "PBE0-D3(BJ)": -6.2, "r²SCAN-D4": -6.4, "ωB97M(2)": -7.2}, "spread_across_methods_in_powers_of_ten": 1.0, "in_ωB97M-V": {"set_by": "the products' parting", "ΔH_kJ_per_mol": 262, "log10_of_the_prefactor_of_exp(−ΔH/RT)_per_s": 21.8}}, "300 °C": {"log10_of_the_rate_per_s": {"ωB97M-V": -2.0, "PBE0-D3(BJ)": -1.2, "r²SCAN-D4": -1.4, "ωB97M(2)": -2.0}, "spread_across_methods_in_powers_of_ten": 0.8, "in_ωB97M-V": {"set_by": "the products' parting", "ΔH_kJ_per_mol": 261, "log10_of_the_prefactor_of_exp(−ΔH/RT)_per_s": 21.7}}, "400 °C": {"log10_of_the_rate_per_s": {"ωB97M-V": 1.6, "PBE0-D3(BJ)": 2.2, "r²SCAN-D4": 2.1, "ωB97M(2)": 1.5}, "spread_across_methods_in_powers_of_ten": 0.7, "in_ωB97M-V": {"set_by": "the products' parting", "ΔH_kJ_per_mol": 259, "log10_of_the_prefactor_of_exp(−ΔH/RT)_per_s": 21.7}}}, "species": [{"species": "[Sr(OtBu)2]2", "name": "bis(tert-butoxo)strontium dimer", "formula": "C16H36O4Sr2", "spin": "singlet", "starts_relaxed": {"by the learned potential": 88, "by DFT, until clearly higher": 4}, "in_PBE0-D3(BJ)": {"bonds_to_the_centre": [{"ligand": "OtBu", "count": 1, "distances_Å": {"Sr–O": 2.187}, "bond_order": 0.3, "relaxed_force_constant_N_per_m": 177, "ligand's_intrinsic_charge_e": -0.94}, {"ligand": "OtBu", "count": 1, "binds": "bridging", "distances_Å": {"Sr–O": [2.252, 2.491]}, "sum_of_those_bonds'_orders": 0.38, "ligand's_intrinsic_charge_e": -0.91}, {"ligand": "OtBu", "count": 1, "binds": "bridging", "distances_Å": {"Sr–O": [2.295, 2.521]}, "sum_of_those_bonds'_orders": 0.36, "ligand's_intrinsic_charge_e": -0.91}, {"ligand": "OtBu", "count": 1, "binds": "bridging", "distances_Å": {"Sr–O": [2.308, 2.489]}, "sum_of_those_bonds'_orders": 0.36, "ligand's_intrinsic_charge_e": -0.9}], "angles_degrees": {"O–Sr–O": [74, 75, 76, 117, 133, 151]}, "distance_between_the_centres_Å": 3.242, "bond_order_between_the_centres": 0.0, "centre's_charge_e": {"intrinsic": 1.83, "Bader": 1.64}, "dipole_moment_D": 9.24, "highest_filled_level_eV": -5.63, "orbital_gap_eV": 4.29, "zero_point_energy_kJ_per_mol": 1307.9, "entropy_at_298_K_J_per_mol_K": 848, "strongest_harmonic_infrared_bands_[cm⁻¹,km/mol]": [[998, 272], [1232, 424], [1256, 198], [3024, 164], [3114, 496]], "atoms_Å": "Sr 0.000 0.000 0.000; C -1.840 -0.356 3.967; C -1.099 0.801 3.292; C -2.044 2.000 3.170; C 0.105 1.197 4.151; O -0.673 0.418 2.039; H -2.198 -0.094 4.967; H -1.173 -1.218 4.053; H -2.697 -0.650 3.357; H -1.525 2.828 2.680; H -2.905 1.728 2.555; H -2.408 2.346 4.142; H -0.187 1.507 5.159; H 0.640 2.024 3.677; H 0.791 0.351 4.235; C 2.175 3.192 0.555; C 2.850 1.925 0.033; C 3.198 1.014 1.211; C 4.125 2.296 -0.721; O 1.981 1.259 -0.834; H 2.826 3.754 1.228; H 1.899 3.841 -0.280; H 1.266 2.934 1.105; H 3.630 0.080 0.844; H 3.914 1.483 1.890; H 2.303 0.783 1.796; H 4.840 2.828 -0.089; H 3.881 2.942 -1.570; H 4.613 1.392 -1.096; Sr 1.477 0.406 -2.857; C 0.237 -2.498 -3.716; C 0.445 -2.662 -2.205; C -0.924 -2.841 -1.542; C 1.309 -3.892 -1.940; O 1.072 -1.529 -1.692; H -0.240 -3.368 -4.173; H -0.405 -1.632 -3.914; H 1.206 -2.367 -4.214; H -1.455 -3.721 -1.910; H -1.552 -1.966 -1.741; H -0.803 -2.966 -0.461; H 1.468 -4.005 -0.866; H 0.850 -4.808 -2.323; H 2.286 -3.768 -2.412; C -0.510 2.953 -3.329; C -1.387 2.024 -2.480; C -1.704 2.724 -1.158; C -2.683 1.726 -3.229; O -0.705 0.832 -2.237; H -0.276 2.476 -4.290; H 0.418 3.185 -2.794; H -0.998 3.903 -3.559; H -0.781 2.960 -0.621; H -2.319 2.079 -0.524; H -2.252 3.658 -1.303; H -3.255 2.632 -3.443; H -3.305 1.058 -2.631; H -2.461 1.222 -4.173"}}, {"species": "Sr(OtBu)2", "name": "bis(tert-butoxo)strontium", "formula": "C8H18O2Sr", "spin": "singlet", "starts_relaxed": {"by the learned potential": 32, "by DFT, until clearly higher": 3}, "in_PBE0-D3(BJ)": {"bonds_to_the_centre": [{"ligand": "OtBu", "count": 2, "distances_Å": {"Sr–O": 2.152}, "bond_order": 0.33, "relaxed_force_constant_N_per_m": 201, "ligand's_intrinsic_charge_e": -0.96}], "angles_degrees": {"O–Sr–O": [138]}, "centre's_charge_e": {"intrinsic": 1.92, "Bader": 1.65}, "dipole_moment_D": 4.19, "highest_filled_level_eV": -6.32, "orbital_gap_eV": 4.92, "zero_point_energy_kJ_per_mol": 652.4, "entropy_at_298_K_J_per_mol_K": 545, "strongest_harmonic_infrared_bands_[cm⁻¹,km/mol]": [[1034, 338], [1243, 428], [3031, 161], [3116, 175], [3118, 286]], "atoms_Å": "Sr 0.000 0.000 0.000; C 2.916 -3.128 0.649; C 1.438 -3.054 1.035; C 1.310 -3.064 2.559; C 0.702 -4.263 0.456; O 0.885 -1.890 0.527; H 3.394 -4.036 1.026; H 3.448 -2.265 1.055; H 3.015 -3.112 -0.439; H 1.736 -3.969 3.001; H 0.257 -3.005 2.844; H 1.827 -2.199 2.981; H -0.356 -4.216 0.723; H 1.108 -5.208 0.827; H 0.781 -4.258 -0.634; C -0.099 3.112 2.858; C -1.161 2.807 1.801; C -2.471 2.426 2.491; C -1.386 4.046 0.934; O -0.735 1.757 1.002; H -0.395 3.937 3.511; H 0.073 2.228 3.476; H 0.842 3.379 2.372; H -3.232 2.198 1.742; H -2.846 3.229 3.131; H -2.320 1.537 3.108; H -0.455 4.321 0.431; H -2.137 3.834 0.170; H -1.725 4.903 1.522"}}], "notes_on_the_results": {"remarks": ["The dimer is bridged by 3 OtBu."]}, "run_times": ["search over shapes, conformers and spins, with the learned potential OrbMol-v2, 2 runs (29 to 58 atoms): 115 to 714 s each on 4 vCPUs (AMD EPYC, Intel Xeon).", "PBE0-D3(BJ) relaxations and vibrations, in the DFT code (58 atoms): 4,659 s on 32 vCPUs (Intel Xeon).", "single points in four functionals, with PBE0's charges and bond orders, in the DFT code (58 atoms): 491 s on 32 vCPUs (AMD EPYC).", "PBE0-D3(BJ) relaxations and vibrations, in the DFT code (29 atoms): 317 s on 16 vCPUs (AMD EPYC).", "single points in four functionals, with PBE0's charges and bond orders, in the DFT code (29 atoms): 202 s on 16 vCPUs (AMD EPYC).", "PBE0 single points without and with spin–orbit coupling, in the DFT code (58 atoms): 48 s on 32 vCPUs (AMD EPYC).", "PBE0 single points without and with spin–orbit coupling, in the DFT code (29 atoms): 33 s on 8 vCPUs (AMD EPYC)."]}